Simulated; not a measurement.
{"formula": "Sc2Co3Ga5", "space_group": "Ibam", "property": "electric field gradients and quadrupole couplings", "method": {"name": "r²SCAN", "program": "dft", "known_error": "In our tests on 74 crystals, none a known magnet or with a U, 83 quadrupole couplings lay typically 10% from the measured ones, but small ones can be far off, and in four salts with nearly degenerate d orbitals Fe's Mössbauer splittings were mostly 1.6 to 3 times too large."}, "notes": ["The gradients are for atoms at rest. Vzz is the tensor's principal value of largest size. A coupling is the size of eQVzz/h, for the isotope's tabulated quadrupole moment Q (Stone, IAEA, INDC(NDS)-0833, 2021). A site's number counts its element's sites in the structure's order.", "The gradients are those of the magnetic state, whose order, uneven filling of the orbitals or slight distortion can give a site a gradient or an asymmetry that the structure's symmetry forbids. Where it makes a site's atoms differ, the largest is given. An NQR line leaves out the hyperfine field of that order, which would split it.", "The remaining notes are on the crystal's structure and ground state.", "r²SCAN puts the magnetic metals Cr, Fe and Co too low in energy beside many of their compounds, so one that has been made can seem unstable, most of all where that element is among its competing phases.", "r²SCAN can give a metal moments that are too large, or that the real one lacks, and can choose the wrong order."], "caution": "Some of these results are doubtful; see the notes after them.", "values": {"sites": {"Sc": {"Vzz_1e21_V_per_m2": 3.88, "asymmetry": 0.13, "isotope": "45Sc", "quadrupole_coupling_size_MHz": 20.6, "highest_NQR_line_MHz": 4.42}, "Co1": {"Vzz_1e21_V_per_m2": 4.79, "asymmetry": 0.97, "isotope": "59Co", "quadrupole_coupling_size_MHz": 48.7, "highest_NQR_line_MHz": 9.37}, "Co2": {"Vzz_1e21_V_per_m2": -3.24, "asymmetry": 0.74, "isotope": "59Co", "quadrupole_coupling_size_MHz": 32.9, "highest_NQR_line_MHz": 6.64}, "Ga1": {"Vzz_1e21_V_per_m2": -11.8, "asymmetry": 0.73, "Vzz_axis": "along b", "isotope": "69Ga", "quadrupole_coupling_size_MHz": 48.7, "highest_NQR_line_MHz": 26.4}, "Ga2": {"Vzz_1e21_V_per_m2": 8.48, "asymmetry": 0.92, "Vzz_axis": "at 77° to its shortest bond (to Co)", "isotope": "69Ga", "quadrupole_coupling_size_MHz": 35.1, "highest_NQR_line_MHz": 19.8}, "Ga3": {"Vzz_1e21_V_per_m2": -11.8, "asymmetry": 0.74, "Vzz_axis": "towards a neighbouring Co", "isotope": "69Ga", "quadrupole_coupling_size_MHz": 48.8, "highest_NQR_line_MHz": 26.6}}}, "structure": {"cell": {"a": 9.236, "b": 12.36, "c": 5.236}, "sites": [["Sc", "8j", 0.2193, 0.3485, 0], ["Co", "4a", 0, 0, 0.25], ["Co", "8j", 0.0769, 0.6535, 0], ["Ga", "4b", 0.5, 0, 0.25], ["Ga", "8g", 0, 0.1991, 0.25], ["Ga", "8j", 0.1927, 0.0803, 0]], "relaxed_in": "r²SCAN", "starting_structure": "a calculated one from the Alexandria database"}, "ground_state": {"method": "r²SCAN", "program": "dft", "energy_above_hull_meV_per_atom": 47, "magnetic_order": "antiferromagnetic"}, "notes_on_the_results": {"notes": ["By Löwdin's projections, Ga1's p orbital along the axis of Vzz holds 0.98 electrons, and the two across it 0.73 each on average; Ga2's p orbital along the axis of Vzz holds 0.71 electrons, and the two across it 0.88 each on average; Ga3's p orbital along the axis of Vzz holds 0.96 electrons, and the two across it 0.75 each on average. These counts move charge from anions to cations, so they compare only between sites with like neighbours, and to about 0.03 electron. In our tests such counts followed large changes of a gradient, but not always those of about 10%.", "At Sc, Co1 and Co2, a coarser mesh of k-points may change the gradient by up to a quarter, or by 0.04 × 10²¹ V/m² where it is small.", "Where the asymmetry is near 1, Vzz's sign and axis say little."]}, "run_times": {"this_property": ["r²SCAN single point with electric field gradients, 2 runs (40 atoms, spin-polarised): 1.7 min (96 k-points) and 2.2 min (168 k-points) on 16 vCPUs (AMD EPYC).", "r²SCAN single point (40 atoms, 144 k-points, spin-polarised): 4.9 min on 16 vCPUs (Intel Xeon).", "Together these used 2.4 vCPU-hours."]}}